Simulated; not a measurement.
{"formula": "Cs2Rh2NpS6", "space_group": "C2/m", "property": "relaxed structure and formation energy", "method": {"name": "r²SCAN+rVV10", "program": "dft", "known_error": "On compounds of Pa to Cm in our tests, with or without rVV10, it missed over 50 measured formation enthalpies by 0.07 to 0.08 eV per atom and 147 volumes by 2.2% on average."}, "notes": ["A learned potential took the relaxation's first steps, and DFT finished it. No distortion of lower symmetry was looked for, except any that an order of spins or orbitals brings, so the crystal may be unstable against one.", "In our tests the cohesive energies of 22 transition metals missed by 0.4 eV per atom on average, and a compound carries its elements' errors in proportion.", "In our tests the cohesive energies of Th to Cm missed by up to 1 eV per atom.", "A label such as S1 counts that element's sites, in the structure's order.", "The formation energy is relative to bcc Cs, fcc Rh, α-Np and orthorhombic S₈.", "A partly filled 5f shell has several states in r²SCAN, and a calculation can end in one that is up to 0.1 eV per atom above the lowest, with another gap and another ranking of the magnetic orders.", "The moments on neptunium are the spins alone, without the orbital moment, which opposes the spin and is usually as large or larger. The real moments on neptunium, and their order, may be quite different, or they may vanish.", "Neptunium has no stable isotope, so this crystal is radioactive.", "r²SCAN+rVV10 can choose the wrong magnetic order, or give one to a crystal that really has none."], "caution": "Some of these results are doubtful; see the notes after them.", "structure": {"cell": {"a": 6.204, "b": 10.936, "c": 8.379, "beta": 102.78}, "sites": [["Cs", "4g", 0, 0.1627, 0], ["Rh", "4h", 0, 0.3341, 0.5], ["Np", "2c", 0, 0, 0.5], ["S", "4i", 0.3203, 0, 0.3288], ["S", "8j", 0.2322, 0.1829, 0.6669]], "relaxed_in": "r²SCAN+rVV10", "before_relaxation": {"source": "a calculated one from the Alexandria database", "space_group": "C2/m", "cell": {"a": 6.233, "b": 10.971, "c": 8.475, "beta": 103.09}, "sites": [["Cs", "4g", 0, 0.1631, 0], ["Rh", "4h", 0, 0.3339, 0.5], ["Np", "2c", 0, 0, 0.5], ["S", "4i", 0.3146, 0, 0.3306], ["S", "8j", 0.2319, 0.181, 0.6663]]}}, "values": {"formation_energy_eV_per_atom": -1.223, "cohesive_energy_eV_per_atom": 4.55, "band_gap_eV": 0.94, "gap_is_direct": false, "least_direct_gap_eV": 0.99, "density_g_per_cm3": 5.4, "volume_Å3_per_atom": 25.2, "magnetic_order": "antiferromagnetic", "kind_of_order_is_decided_in_this_method": false, "net_moment_μB_per_formula_unit": 0.0, "dimensions_of_bonding": 3, "is_polar": false, "nearest_neighbours_Å": {"Rh–S": 2.4, "Np–S": 2.67, "Cs–S": 3.37}, "neighbours": {"Cs": "6 S (2 at 3.37, 2 at 3.42 and 2 at 3.50 Å)", "Rh": "6 S (2 at 2.40, 2 at 2.42 and 2 at 2.43 Å) [RhS₆ octahedron, angles 83 to 97°]", "Np": "6 S (4 at 2.67 and 2 at 2.70 Å) [NpS₆ octahedron, angles 83 to 97°]", "S1": "2 Rh at 2.43 Å (97° apart), 1 Np at 2.70 Å and 2 Cs at 3.50 Å", "S2": "2 Rh at 2.40 and 2.42 Å (97° apart), 1 Np at 2.67 Å and 2 Cs at 3.37 and 3.42 Å"}, "shortest_distances_of_other_pairs_Å": {"Cs–Cs": 3.56, "Rh–Np": 3.59, "Rh–Rh": 3.61}}, "notes_on_the_results": {"notes": ["Through its 6 S, Rh shares edges with 3 Rh and 3 Np. Through its 6 S, Np shares edges with 6 Rh. That count leaves out Cs.", "No energy above the hull was calculated in this method.", "The magnetic order is undecided, since the states that were compared may fill their orbitals differently.", "Its gap is called direct or indirect in the zone of the magnetic cell, which is twice as large as the crystal's primitive cell and folds its bands. r²SCAN puts the filled 5f levels of neptunium too high and the empty ones too low, so the real gap may be much wider than r²SCAN's.", "The gap can differ in other magnetic orders that lie close in energy.", "The f electrons can settle in several states here, and a plain start needn't reach the lowest. So after a first relaxation and search of the magnetic orders, the DFT code searched for it, on coarse settings and with no symmetry imposed. The r²SCAN+rVV10 structure and order were then found again, starting from that search's orbitals. A lower state may still exist, as in a larger cell. Each search of the orbitals was also tried with a negligible U, of 10⁻⁶ eV, which can change where it ends. The crystal isn't compared with competing phases, since their orbitals weren't searched in that way. The ground state wasn't run with spin–orbit coupling."]}, "run_times": {"relaxation_and_ground_state": ["The learned potential PET-OMat, first guess at the structure, which DFT may not use (11 atoms): 12 s on 4 vCPUs (AMD EPYC).", "r²SCAN+rVV10 single point, 21 runs: from 27 s (11 atoms, 24 k-points, light settings) to 24 min (22 atoms, 72 k-points, spin-polarised) on 4 vCPUs (Intel Xeon), summing to 67 min.", "r²SCAN+rVV10 single point, 6 runs (spin-polarised): from 24 s (22 atoms, 12 k-points, light settings) to 9.1 min (22 atoms, 72 k-points) on 16 vCPUs, summing to 20 min.", "r²SCAN+rVV10 relaxation, 3 runs (spin-polarised): from 63 s (11 atoms, 30 k-points, 6 steps) to 26 min (22 atoms, 45 k-points, 5 steps) on 16 vCPUs, summing to 33 min.", "r²SCAN+rVV10 relaxation, 3 runs (11 atoms, spin-polarised, 5 steps): from 2.2 min (30 k-points) to 7.6 min (144 k-points) on 4 vCPUs (Intel Xeon), summing to 15 min.", "r²SCAN+rVV10 search for the lowest filling of the orbitals, 6 runs (spin-polarised, light settings): from 38 s (11 atoms, 12 k-points) to 2.3 min (22 atoms, 8 k-points) on 4 vCPUs (Intel Xeon), summing to 8.8 min.", "r²SCAN+rVV10 single point with band energies, 3 runs (22 atoms, 72 k-points, spin-polarised): from 6.5 min (bands at 38 k-points) to 8.9 min (bands at 154 k-points) on 16 vCPUs (Intel Xeon), summing to 24 min.", "Together these used 26 vCPU-hours."]}}